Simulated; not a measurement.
{"formula": "CuAu2Al2", "space_group": "Pmmn", "property": "Bader charges", "method": {"name": "r²SCAN, with Bader's analysis of the density", "program": "our DFT code", "known_error": "In our tests on over 100 crystals, our DFT code's and VASP's mean charges of an element differed by 0.01 e in the median, and by about 0.3 e at most, in perchlorates, where our DFT code's match a calculation with all the electrons."}, "notes": ["Sites are numbered by element in the order of the structure's list, and are given only where an element's atoms differ by 0.05 e or more.", "A Bader charge is not an oxidation state: in a salt it's usually smaller, and in an alloy it also counts how the atoms share the space.", "Our own script averages the atoms' charges, and gives any maximum of the density on a bond between two like atoms of a non-metal or metalloid to those atoms.", "Electrons between the atoms, as in an electride, count as an atom's unless the density has a maximum there.", "The values leave out spin–orbit coupling."], "values": {"mean_charges_e": {"Cu": 0.2, "Au": -1.98, "Al": 1.87}, "charges_of_unlike_sites_e": {"Au1": -2.75, "Au2": -1.2, "Al1": 1.92, "Al2": 1.83}, "mean_basin_volumes_Å3": {"Cu": 13.2, "Au": 27.5, "Al": 7.7}}, "structure": {"origin_choice": 2, "cell": {"a": 4.279, "b": 4.301, "c": 9.089}, "sites": [["Cu", "2a", 0.25, 0.25, 0.1811], ["Au", "2b", 0.25, 0.75, 0.3449], ["Au", "2b", 0.25, 0.75, 0.9949], ["Al", "2a", 0.25, 0.25, 0.493], ["Al", "2a", 0.25, 0.25, 0.8227]], "relaxed_in": "r²SCAN", "starting_structure": "a calculated one from the Alexandria database"}, "ground_state": {"method": "r²SCAN", "program": "our DFT code", "energy_above_hull_meV_per_atom": 48, "magnetic_order": "none"}, "run_times": {"this_property": ["Our DFT code, r²SCAN single point with Bader charges (10 atoms, 512 k-points): 41 s on 4 vCPUs (AMD EPYC)."]}}